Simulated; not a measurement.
{"formula": "Tl2CeBr6", "space_group": "R-3", "property": "band gap", "method": {"name": "HSE06, without phonons or spin–orbit coupling, but for the values that name the coupling", "program": "dft", "known_error": "In our three tests on gaps that end in an empty f level, HSE06 without spin–orbit coupling lay 0 to 1.1 eV above the measured optical gap."}, "notes": ["HSE06's band edges were sought on its k-mesh, at points where the ground state's bands lie at or near their edges, and where its own levels pointed to a narrower gap. So a place that symmetry doesn't fix is usually taken from those bands, and is only rough.", "The change that spin–orbit coupling makes to the gap is from HSE06 made self-consistent with it.", "In our tests on five halides of Tl or Pb, HSE06's gap with the coupling was 0.4 to 1.0 eV narrower than the measured one.", "Coordinates of k are in the reciprocal axes of the conventional cell.", "The remaining notes are on the crystal's structure and ground state.", "r²SCAN leaves the 4f electron of trivalent Ce at the Fermi level, which can make an insulator a metal. A partly filled 4f shell has several states in r²SCAN, and a calculation can end in one that is up to 0.1 eV per atom above the lowest."], "caution": "The crystal's structure or ground state is in some doubt; see the notes after the results.", "values": {"band_gap_eV": 2.37, "gap_type": "indirect, but nearly direct", "valence_top_at": "near k = (0, 0.25, 1.25)", "conduction_bottom_at": "zone-boundary point k = (0, 0, 1.5)", "least_direct_gap_eV": 2.38, "least_direct_gap_at": "zone-boundary point k = (0, 0, 1.5)", "band_gap_with_spin_orbit_eV": 2.24, "least_direct_gap_with_spin_orbit_eV": 2.25}, "structure": {"cell": {"a": 7.719, "c": 17.851}, "sites": [["Tl", "6c", 0, 0, 0.2734], ["Ce", "3a", 0, 0, 0], ["Br", "18f", 0.092, 0.3349, 0.086]], "relaxed_in": "r²SCAN+rVV10", "starting_structure": "a calculated one, made by putting other elements into a structure from the Materials Project or the Crystallography Open Database and relaxing it with the learned potential PET-OMat"}, "ground_state": {"method": "r²SCAN+rVV10", "program": "dft", "energy_above_hull_meV_per_atom": 18, "band_gap_eV": 1.35, "band_gap_with_spin_orbit_eV": 1.26, "magnetic_order": "none"}, "notes_on_the_results": {"notes": ["At their nearest, the two edges' k-points lie 0.25 Å⁻¹ apart.", "The remaining notes are on the crystal's structure and ground state.", "The crystal's relaxation moved far from the starting structure.", "Another structure of this formula, one from Alexandria in space group P2_1/c, lies 10 meV per atom below the crystal.", "Its Ce comes out tetravalent, with no moment, which is doubtful in a compound without N, O, F or Cl: in our tests Ce was trivalent in all 30 such compounds that had a gap and a measured structure, though most of their formulas ask for that. So the real crystal, if it exists, may have moments on Ce, and then a narrower gap or none, whatever the method's usual error."]}, "run_times": {"this_property": ["HSE06 single point with band energies, 2 runs (9 atoms): 33 s (16 k-points, bands at 3 k-points) and 66 s (4×4×4 k-mesh, bands at 2 k-points) on 16 vCPUs (AMD EPYC).", "HSE06+SOC single point with band energies (9 atoms, 16 k-points, bands at 3 k-points): 2.4 min on 16 vCPUs (AMD EPYC).", "Together these used 65 vCPU-minutes."]}}